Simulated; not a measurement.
{"formula": "YNiP", "space_group": "P6_3/mmc", "property": "Bader charges", "method": {"name": "r²SCAN, with Bader's analysis of the density", "program": "our DFT code", "known_error": "In our tests on over 100 crystals, our DFT code's and VASP's mean charges of an element differed by 0.01 e in the median, and by about 0.3 e at most, in perchlorates, where our DFT code's match a calculation with all the electrons."}, "notes": ["A Bader charge is not an oxidation state: in a salt it's usually smaller, and in an alloy it also counts how the atoms share the space.", "Our own script averages the atoms' charges, and gives any maximum of the density on a bond between two like atoms of a non-metal or metalloid to those atoms.", "Electrons between the atoms, as in an electride, count as an atom's unless the density has a maximum there.", "The remaining notes are on the crystal's structure and ground state.", "A crystal with this formula and space group has been made, but this one began from another, predicted structure, and needn't have the same arrangement of atoms."], "values": {"mean_charges_e": {"Y": 1.76, "Ni": -0.49, "P": -1.27}, "mean_basin_volumes_Å3": {"Y": 14.5, "Ni": 15.2, "P": 20.8}}, "structure": {"cell": {"a": 3.862, "c": 7.81}, "sites": [["Y", "2a", 0, 0, 0], ["Ni", "2c", "1/3", "2/3", 0.25], ["P", "2d", "1/3", "2/3", 0.75]], "relaxed_in": "r²SCAN", "starting_structure": "a calculated one from the Alexandria database"}, "ground_state": {"method": "r²SCAN", "program": "our DFT code", "energy_above_hull_meV_per_atom": 0, "magnetic_order": "none"}, "run_times": {"this_property": ["Our DFT code, r²SCAN single point with Bader charges (6 atoms, 1,183 k-points): 12 s on 4 vCPUs (AMD EPYC)."]}}